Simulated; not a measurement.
{"formula": "(H3O)FeMo2O8·2H2O", "space_group": "P1", "property": "electric field gradients and quadrupole couplings", "method": {"name": "r²SCAN+U+rVV10 (U = 2.5 eV on Fe and 2.7 eV on Mo)", "program": "dft", "known_error": "In our tests on 74 crystals, none a known magnet or with a U, 83 quadrupole couplings lay typically 10% from the measured ones, but small ones can be far off, and in four salts with nearly degenerate d orbitals Fe's Mössbauer splittings were mostly 1.6 to 3 times too large."}, "notes": ["The gradients are for atoms at rest. Vzz is the tensor's principal value of largest size. A coupling is the size of eQVzz/h, for the isotope's tabulated quadrupole moment Q (Stone, IAEA, INDC(NDS)-0833, 2021). A site's number counts its element's sites in the structure's order.", "The gradients are those of the magnetic state, whose order, uneven filling of the orbitals or slight distortion can give a site a gradient or an asymmetry that the structure's symmetry forbids. Where it makes a site's atoms differ, the largest is given. An NQR line leaves out the hyperfine field of that order, which would split it.", "Our tests had no ²H. Where water or a CH₃, NH₃ or NH₄ group turns, a measured coupling is an average, and can be far smaller.", "The remaining notes are on the crystal's structure and ground state.", "In our tests on oxides, the gap in r²SCAN with a U missed measured ones by 0.5 eV on average, and was about as often too wide as too narrow.", "r²SCAN+U+rVV10 can choose the wrong magnetic order, or give one to a crystal that really has none."], "caution": "Some of these results are doubtful; see the notes after them.", "values": {"sites": {"Fe": {"Vzz_1e21_V_per_m2": 4.1, "asymmetry": 0.51}, "Mo1": {"Vzz_1e21_V_per_m2": 2.74, "asymmetry": 0.54, "isotope": "95Mo", "quadrupole_coupling_size_MHz": 1.46, "highest_NQR_line_MHz": 0.416}, "Mo2": {"Vzz_1e21_V_per_m2": -4.8, "asymmetry": 0.57, "isotope": "95Mo", "quadrupole_coupling_size_MHz": 2.56, "highest_NQR_line_MHz": 0.727}, "O1": {"Vzz_1e21_V_per_m2": -12.8, "asymmetry": 0.77, "Vzz_axis": "at 84° to the line to its nearest atom, an H", "isotope": "17O", "quadrupole_coupling_size_MHz": 7.95, "highest_NQR_line_MHz": 2.18}, "O2": {"Vzz_1e21_V_per_m2": 3.76, "asymmetry": 0.5, "Vzz_axis": "at 19° to its shortest bond (to Mo)", "isotope": "17O", "quadrupole_coupling_size_MHz": 2.33, "highest_NQR_line_MHz": 0.667}, "O3": {"Vzz_1e21_V_per_m2": -2.82, "asymmetry": 0.71, "Vzz_axis": "at 82° to the line to its nearest atom, an H", "isotope": "17O", "quadrupole_coupling_size_MHz": 1.74, "highest_NQR_line_MHz": 0.483}, "O4": {"Vzz_1e21_V_per_m2": 4.02, "asymmetry": 0.16, "Vzz_axis": "at 16° to its shortest bond (to Mo)", "isotope": "17O", "quadrupole_coupling_size_MHz": 2.49, "highest_NQR_line_MHz": 0.743}, "O5": {"Vzz_1e21_V_per_m2": -2.1, "asymmetry": 0.57, "Vzz_axis": "at 70° to its shortest bond (to Mo)", "isotope": "17O", "quadrupole_coupling_size_MHz": 1.3, "highest_NQR_line_MHz": 0.368}, "O6": {"Vzz_1e21_V_per_m2": -13.7, "asymmetry": 0.17, "Vzz_axis": "at 73° to the line to its nearest atom, an H", "isotope": "17O", "quadrupole_coupling_size_MHz": 8.47, "highest_NQR_line_MHz": 2.53}, "O7": {"Vzz_1e21_V_per_m2": 1.96, "asymmetry": 0.3, "Vzz_axis": "at 32° to the line to its nearest atom, an H", "isotope": "17O", "quadrupole_coupling_size_MHz": 1.21, "highest_NQR_line_MHz": 0.357}, "O8": {"Vzz_1e21_V_per_m2": 3.57, "asymmetry": 0.44, "Vzz_axis": "at 87° to the line to its nearest atom, an H", "isotope": "17O", "quadrupole_coupling_size_MHz": 2.21, "highest_NQR_line_MHz": 0.641}, "O9": {"Vzz_1e21_V_per_m2": 2.09, "asymmetry": 0.84, "Vzz_axis": "towards a neighbouring Mo", "isotope": "17O", "quadrupole_coupling_size_MHz": 1.29, "highest_NQR_line_MHz": 0.351}, "O10": {"Vzz_1e21_V_per_m2": 4.06, "asymmetry": 0.08, "Vzz_axis": "at 19° to its shortest bond (to Mo)", "isotope": "17O", "quadrupole_coupling_size_MHz": 2.52, "highest_NQR_line_MHz": 0.754}, "O11": {"Vzz_1e21_V_per_m2": -13.1, "asymmetry": 0.68, "Vzz_axis": "at 83° to the line to its nearest atom, an H", "isotope": "17O", "quadrupole_coupling_size_MHz": 8.08, "highest_NQR_line_MHz": 2.25}, "H1": {"Vzz_1e21_V_per_m2": 3.75, "asymmetry": 0.11, "isotope": "2H", "quadrupole_coupling_size_MHz": 0.259, "highest_NQR_line_MHz": 0.201}, "H2": {"Vzz_1e21_V_per_m2": 2.83, "asymmetry": 0.14, "isotope": "2H", "quadrupole_coupling_size_MHz": 0.196, "highest_NQR_line_MHz": 0.154}, "H3": {"Vzz_1e21_V_per_m2": 3.95, "asymmetry": 0.1, "isotope": "2H", "quadrupole_coupling_size_MHz": 0.273, "highest_NQR_line_MHz": 0.211}, "H4": {"Vzz_1e21_V_per_m2": 1.89, "asymmetry": 0.19, "isotope": "2H", "quadrupole_coupling_size_MHz": 0.13, "highest_NQR_line_MHz": 0.104}, "H5": {"Vzz_1e21_V_per_m2": 2.35, "asymmetry": 0.17, "isotope": "2H", "quadrupole_coupling_size_MHz": 0.163, "highest_NQR_line_MHz": 0.129}, "H6": {"Vzz_1e21_V_per_m2": 2.88, "asymmetry": 0.14, "isotope": "2H", "quadrupole_coupling_size_MHz": 0.199, "highest_NQR_line_MHz": 0.156}, "H7": {"Vzz_1e21_V_per_m2": 3.03, "asymmetry": 0.13, "isotope": "2H", "quadrupole_coupling_size_MHz": 0.21, "highest_NQR_line_MHz": 0.164}}}, "structure": {"cell": {"a": 5.695, "b": 5.866, "c": 7.895, "alpha": 96.28, "beta": 110.99, "gamma": 113.07}, "sites": [["Fe", "1a", 0.0159, 0.0141, -0.0005], ["Mo", "1a", 0.346, 0.9661, 0.7132], ["Mo", "1a", 0.704, 0.1073, 0.2995], ["O", "1a", 0.1116, 0.3604, 0.9172], ["O", "1a", 0.0926, 0.85, 0.8089], ["O", "1a", 0.1766, 0.8555, 0.4667], ["O", "1a", 0.429, 0.1828, 0.1742], ["O", "1a", 0.5091, 0.2965, 0.7853], ["O", "1a", 0.5309, 0.5262, 0.5123], ["O", "1a", 0.5536, 0.7769, 0.2768], ["O", "1a", 0.6176, 0.8589, 0.8011], ["O", "1a", 0.8657, 0.2925, 0.539], ["O", "1a", 0.9395, 0.1792, 0.1899], ["O", "1a", 0.941, 0.7022, 0.1003], ["H", "1a", -0.0259, 0.5679, 0.0446], ["H", "1a", 0.0359, 0.746, 0.2411], ["H", "1a", 0.3165, 0.4618, 0.9678], ["H", "1a", 0.5412, 0.6238, 0.4119], ["H", "1a", 0.5763, 0.647, 0.6342], ["H", "1a", 0.6684, 0.4549, 0.5399], ["H", "1a", 1.0316, 0.3408, 0.7793]], "relaxed_in": "r²SCAN+U+rVV10 (U = 2.5 eV on Fe and 2.7 eV on Mo)", "starting_structure": "a calculated one from the Alexandria database"}, "ground_state": {"method": "r²SCAN+U+rVV10", "program": "dft", "energy_above_hull_meV_per_atom": 36, "magnetic_order": "antiferromagnetic"}, "notes_on_the_results": {"notes": ["By Löwdin's projections, O1's p orbital along the axis of Vzz holds 1.90 electrons, and the two across it 1.58 each on average; O11's p orbital along the axis of Vzz holds 1.92 electrons, and the two across it 1.58 each on average; O6's p orbital along the axis of Vzz holds 1.91 electrons, and the two across it 1.52 each on average. These counts move charge from anions to cations, so they compare only between sites with like neighbours, and to about 0.03 electron. In our tests such counts followed large changes of a gradient, but not always those of about 10%.", "Where the asymmetry is near 1, Vzz's sign and axis say little."]}, "run_times": {"this_property": ["r²SCAN+U+rVV10 single point with electric field gradients (42 atoms, 96 k-points, spin-polarised): 81 s on 16 vCPUs (Intel Xeon).", "r²SCAN+U+rVV10 single point (42 atoms, 96 k-points, spin-polarised): 52 s on 16 vCPUs (AMD EPYC).", "Together these used 35 vCPU-minutes."]}}